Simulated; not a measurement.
{"title": "First ligand exchange, on hydroxylated α-Al₂O₃(0001), with 15.3 bridging OH per nm²: SiMe₂(OMe)₂ binds at O–H and loses OMe as MeOH", "sort": "first ligand exchange", "process": "Steps of this sort occur in a precursor's half-cycle of atomic layer deposition. These molecules and this surface are one of many combinations that were calculated for comparison, and need not be a working process.", "equation": "O–H* + SiMe₂(OMe)₂ → O–SiMe₂(OMe)* + MeOH", "notation": "A star marks what is bound to the surface. Me is methyl and OMe is methoxo.", "surface": "hydroxylated α-Al₂O₃(0001), with 15.3 bridging OH per nm²", "molecules": ["SiMe₂(OMe)₂, dimethoxydimethylsilane", "MeOH, methanol"], "series": [{"series": "on several surfaces: SiMe₂(OMe)₂ binds at X–H and loses OMe as MeOH", "what_changes": "the surface", "here": "hydroxylated α-Al₂O₃(0001), with 15.3 bridging OH per nm²"}, {"series": "on hydroxylated α-Al₂O₃(0001), with 15.3 bridging OH per nm²: SiMe₂L₂ binds at O–H and loses L as HL", "what_changes": "the ligand L", "here": "OMe"}, {"series": "on hydroxylated α-Al₂O₃(0001), with 15.3 bridging OH per nm²: a precursor of Si binds at O–H and loses OMe as MeOH", "what_changes": "the rest of the precursor", "here": "SiMe₂(OMe)₂"}], "method": {"slab": "The slab was cut from the bulk crystal, with 4 Al–O₃–Al layers, of which the lowest is held. Each outer Al was replaced by three H. Its back is bare and relaxed. The cell has r²SCAN+rVV10's own lattice constants. For this record DFT relaxed all but the 35 held atoms of the slab's 154 (Al₄₉H₂₁O₈₄), in a periodic cell of 12.58 by 12.58 Å at 120° (1.37 nm²) that is 25 Å high. Any DFT that went into making the slab beforehand, as for its lattice constants, was done in our DFT code, another plane-wave PAW code.", "dft": "Plane-wave PAW DFT in VASP 6.6.1, with a cutoff of 500 eV, the Γ point alone, Gaussian smearing of 0.01 eV and a dipole correction. Each gas is one molecule in a box, at the same cutoff. The PAW datasets are VASP's Al, C_GW_new, H_GW, O_GW_new and Si, whose projectors are applied in real space on slabs. Structures were converged on r²SCAN+rVV10's own forces, to 0.03 eV/Å unless a doubt says otherwise, by our optimiser, in which a learned potential only chooses the next point. Each energy is then a single point from a fresh start, with its total moment held at a whole number. Where a closed shell on a slab had orbitals that polarise easily, or a narrow gap, a start with opposed moments was tried too, and a triplet if that won, if the gap was narrow or, in r²SCAN+rVV10, if one atom had filled and empty levels close together. A molecule with a small gap was tried at other total moments. Other methods began from r²SCAN+rVV10's moments, and on a slab kept an open shell's total. The lowest state is given, and that search can miss a lower one. The values in HSE06-D3(BJ), rev-vdW-DF2 and RPBE are such single points on r²SCAN+rVV10's structures, and not those methods' own minima or saddles. RPBE has no dispersion term, so can put a state that dispersion binds, as it does a large adsorbed molecule, far too high. Short launches in RPBE start each run, seed its spins, and print the charges of r²SCAN+rVV10's orbitals, which they then hold still. Their energies and forces, of which VASP can warn, aren't used.", "search": "Paths were searched with the potential PET-MAD (PET-MAD-S 1.6, learned from r²SCAN without spin), with D3(BJ) added. From 18 choices of reacting atoms it relaxed 220 poses with the bonds half made, tried to climb from 32 of them to saddles, and drove the bonds from 20 other starts, and found 24 paths, repeats included. The choices were of these sorts: at an OH bonded to two Al, with that group's own hydrogen; at an OH bonded to two Al, with the proton of a neighbour, an OH bonded to two Al. A second learned potential made 192 further searches for saddles and relaxed 200 poses of the adsorbed gas. The path that is given began as the second potential's proposal. 5 of the lowest paths were then tried in DFT. The record gives one that runs downhill from the gas if there is one, and otherwise the lowest, preferring those without side reactions. Each saddle has a negative curvature in DFT, and was followed down on both sides. A lower path, or another reaction altogether, may exist. Any barrier between the gas and the path's start wasn't searched for in DFT.", "zero_point_terms": "They are harmonic, from the vibrations of 14 atoms at and around the reacting bonds, with all the others held. Each is for r²SCAN+rVV10's own states, and needn't suit a method whose value is between others. None is given for a value whose free molecule isn't wholly among those atoms. DFT's are from central differences of 0.03 Å, which soften the turning of an X–H, so that a free H₂'s or HF's reads up to about 200i cm⁻¹. "}, "known_errors": ["This sort of step missed our check against measurements. Against 4 measured apparent activation energies, of silanes with silica's OH and of water with Al–CH₃, with zero-point terms added, r²SCAN+rVV10 was off by 0.27 eV on average (31% of their mean size), and too low in 2. On the same structures the error was 0.26 eV (30%) in HSE06-D3(BJ), 0.28 eV (33%) in rev-vdW-DF2, 0.48 eV (56%) in RPBE. Of 5 differences over 0.3 eV between those cases, r²SCAN+rVV10 had the right sign in 3, and was off by 0.45 eV (55%) on average. One reference was measured in supercritical CO₂, and one is our slope through two measured rates. No barrier of a metal precursor, or on a nitride, was checked. As a rough test of energies, one molecule's ligand exchanges in r²SCAN+rVV10 released this share of a whole cycle's measured heat, which includes the film's condensation: 72% for Al₂O₃. These checks, and any counts of repeated searches, are from calculations in our DFT code, another code. On our DFT code's structures for 81 cases, VASP's barriers and energies differed from that code's by a mean 0.016 eV in r²SCAN+rVV10 (1.4% of their mean size), by 0.009 eV or less in HSE06-D3(BJ) and RPBE (under 1%), and by 0.031 eV in rev-vdW-DF2 (3%). In the 38 quickest of 64 cases that were repeated whole, r²SCAN+rVV10's values differed by a median 0.013 eV (1%). But three of those searches ended with another path or site, and had values up to fourfold, or 1.5 eV, apart.", "In 97 random steps of this kind, searched with one potential, a second search with twice the tries found a path more than 0.1 eV lower, or one with no barrier, in 16, where barriers averaged 0.9 eV. Three slower ones hadn't ended, and neither search can find a mechanism that wasn't among its routes.", "In our DFT code, a finer k-mesh moved barriers and reaction energies by under 0.01 eV on average (under 1%), and by 0.17 eV at most.", "Energies are electronic ones, extrapolated to no smearing, with no zero-point, thermal or entropy terms and no spin–orbit coupling. They hold for this slab and coverage, and the slab's size wasn't varied for this case."], "doubts": ["Some of these results are doubtful; see the notes after them."], "reacting_bonds": {"site_and_mechanism": "at an OH bonded to two Al, with the proton of a neighbour, an OH bonded to two Al", "bonds_to_form": ["H144–O165", "Si155–O128"], "bonds_to_break": ["O124–H144", "Si155–O165"], "pairs_that_the_search_drew_together": ["H151–O124"], "bonds_free_to_break_or_stay": ["O128–H151"]}, "outcome": "One saddle was found on the path.", "values": [{"quantity": "barrier", "definition": "The energy of the saddle less that of the adsorbed complex. The path itself starts 0.94 eV above the latter, and no barrier between those two was calculated.", "eV": {"r²SCAN+rVV10": 1.34, "HSE06-D3(BJ)": 1.39, "rev-vdW-DF2": 1.24, "RPBE": 2.02}, "agreement": "The slab's 3 methods with dispersion span 0.15 eV, or 11% of r²SCAN+rVV10's value.", "zero_point_term_to_add_eV": {"r²SCAN+rVV10": -0.15}}, {"quantity": "saddle's energy from the gas", "definition": "The energy of the saddle less that of the reactants apart. It's negative where the saddle lies below the gas's level.", "eV": {"r²SCAN+rVV10": 0.52, "HSE06-D3(BJ)": 0.49, "rev-vdW-DF2": 0.48, "RPBE": 2.25}, "agreement": "The slab's 3 methods with dispersion agree on the sign, and span 0.04 eV, or 8% of r²SCAN+rVV10's value. RPBE, without dispersion, has the same sign as r²SCAN+rVV10."}, {"quantity": "reverse barrier", "definition": "The energy of the saddle less that of the path's end.", "eV": {"r²SCAN+rVV10": 1.36, "HSE06-D3(BJ)": 1.45, "rev-vdW-DF2": 1.24, "RPBE": 1.7}, "agreement": "The slab's 3 methods with dispersion span 0.21 eV, or 15% of r²SCAN+rVV10's value.", "zero_point_term_to_add_eV": {"r²SCAN+rVV10": -0.15}}, {"quantity": "largest rise", "definition": "Each method's own largest rise from one state to a later one, between the reactants and the products, among the states that it calculated. In r²SCAN+rVV10 it's from the adsorbed complex to the saddle.", "eV": {"r²SCAN+rVV10": 1.34, "HSE06-D3(BJ)": 1.39, "rev-vdW-DF2": 1.24, "RPBE": 2.25}, "agreement": "The slab's 3 methods with dispersion span 0.15 eV, or 11% of r²SCAN+rVV10's value.", "zero_point_term_to_add_eV": {"r²SCAN+rVV10": -0.15}}, {"quantity": "adsorption energy", "definition": "The energy of the adsorbed complex less that of the reactants apart. It's negative where the gas binds, before it reacts. Only places near the reacting sites were searched.", "eV": {"r²SCAN+rVV10": -0.82, "HSE06-D3(BJ)": -0.9, "rev-vdW-DF2": -0.76, "RPBE": 0.22}, "agreement": "The slab's 3 methods with dispersion agree on the sign, and span 0.14 eV, or 17% of r²SCAN+rVV10's value. RPBE, without dispersion, has the opposite sign to r²SCAN+rVV10."}, {"quantity": "reaction energy", "definition": "The energy of the products apart less that of the reactants apart. It's negative where the step releases energy. The surface after was relaxed from this path's end, and may not be in its lowest form.", "eV": {"r²SCAN+rVV10": -0.12, "HSE06-D3(BJ)": -0.27, "rev-vdW-DF2": -0.08, "RPBE": 0.77}, "agreement": "The slab's 3 methods with dispersion agree on the sign, and span 0.19 eV, or 158% of r²SCAN+rVV10's value. RPBE, without dispersion, has the opposite sign to r²SCAN+rVV10."}, {"quantity": "reaction energy to the lowest product found"}, {"quantity": "reaction energy before anything leaves", "definition": "The energy of the path's end less that of the reactants apart.", "eV": {"r²SCAN+rVV10": -0.84, "HSE06-D3(BJ)": -0.96, "rev-vdW-DF2": -0.76, "RPBE": 0.55}, "agreement": "The slab's 3 methods with dispersion agree on the sign, and span 0.20 eV, or 24% of r²SCAN+rVV10's value. RPBE, without dispersion, has the opposite sign to r²SCAN+rVV10."}, {"quantity": "desorption energy of what leaves", "definition": "The energy of the products apart less that of the path's end. It includes the surface's relaxation afterwards, and no barrier to it was searched for.", "eV": {"r²SCAN+rVV10": 0.72, "HSE06-D3(BJ)": 0.69, "rev-vdW-DF2": 0.68, "RPBE": 0.22}, "agreement": "The slab's 3 methods with dispersion agree on the sign, and span 0.04 eV, or 6% of r²SCAN+rVV10's value. RPBE, without dispersion, has the same sign as r²SCAN+rVV10."}], "rate_constants": {"about": "log₁₀ of rates in s⁻¹ over one saddle at one site, by harmonic transition-state theory. Each takes its method's energies, and r²SCAN+rVV10's quantum vibrations of the atoms that the zero-point terms cover, with those under 50 cm⁻¹ raised to that. The spread is that of the methods with dispersion. It isn't the whole error, since tunnelling, other paths, anharmonic motion and the other atoms' entropy are left out. None is given where a barrier is too low for the theory, or from a molecule that the method binds by under 3kT. They haven't been checked against measurements, and aren't rates of growth or etching.", "tables": [{"of": "From the adsorbed complex over the saddle. The molecule can desorb instead, so this doesn't rank gases by how readily they react.", "rates": [{"celsius": 100, "log10_per_second": {"r²SCAN+rVV10": -3.5, "HSE06-D3(BJ)": -4.1, "rev-vdW-DF2": -2.1, "RPBE": null}, "spread_in_decades": 2.0}, {"celsius": 200, "log10_per_second": {"r²SCAN+rVV10": 0.0, "HSE06-D3(BJ)": -0.5, "rev-vdW-DF2": 1.1, "RPBE": null}, "spread_in_decades": 1.6}, {"celsius": 300, "log10_per_second": {"r²SCAN+rVV10": 2.2, "HSE06-D3(BJ)": 1.8, "rev-vdW-DF2": 3.1, "RPBE": null}, "spread_in_decades": 1.3}, {"celsius": 400, "log10_per_second": {"r²SCAN+rVV10": 3.8, "HSE06-D3(BJ)": 3.5, "rev-vdW-DF2": 4.6, "RPBE": null}, "spread_in_decades": 1.1}]}, {"of": "Backwards from the path's end over the saddle. The molecule can desorb instead, so this doesn't rank gases by how readily they react.", "rates": [{"celsius": 100, "log10_per_second": {"r²SCAN+rVV10": -3.7, "HSE06-D3(BJ)": -4.9, "rev-vdW-DF2": -2.1, "RPBE": -8.3}, "spread_in_decades": 2.8}, {"celsius": 200, "log10_per_second": {"r²SCAN+rVV10": -0.2, "HSE06-D3(BJ)": -1.2, "rev-vdW-DF2": 1.1, "RPBE": -3.8}, "spread_in_decades": 2.3}, {"celsius": 300, "log10_per_second": {"r²SCAN+rVV10": 2.0, "HSE06-D3(BJ)": 1.3, "rev-vdW-DF2": 3.1, "RPBE": -0.9}, "spread_in_decades": 1.8}, {"celsius": 400, "log10_per_second": {"r²SCAN+rVV10": 3.6, "HSE06-D3(BJ)": 3.0, "rev-vdW-DF2": 4.6, "RPBE": 1.1}, "spread_in_decades": 1.6}]}]}, "notes": ["HSE06-D3(BJ)'s exact exchange is on VASP's coarser grid (PRECFOCK = Fast). "], "states": {"about": "All of these are r²SCAN+rVV10's, unless a key names another method. An atom's number is its place in the cell, and a bonded neighbour is any atom within about 1.3 times the sum of the covalent radii, which at a saddle can be a mere contact. Energies count from the surface before the step, with any arriving gas far away. An imaginary wavenumber is from DFT's curvature along a direction that the optimiser's model gave, so its size is roughly a lower limit. Stiff vibrations are the harmonic ones above 1300 cm⁻¹, of the atoms around the reacting bonds alone. A slab's gap and edges are those of the whole thin slab at its k-points, surface states and underside included, so they aren't the material's own. Where a molecule has no bound empty level, its LUMO is a state of its box. The dipole is the whole cell's, and is positive where its positive end is on top. Bader's charges are from VASP's smooth valence density, in basins that critic2 found, and in tests lay up to 0.23 e from those of our DFT code (about 6% of Si's, and 10% of H's). ", "in_order": [{"state": "the surface before the step", "is": "a minimum", "lengths_Å": {"O124–H144": 0.96, "H151–O124": 2.08, "O128–H151": 0.97}, "stiff_vibrations_per_cm": [3583, 3870], "bonded_neighbours_Å": {"O124": "H144 0.96, Al110 1.82, Al103 1.93", "O128": "H151 0.97, Al109 1.82, Al100 1.92", "H144": "O124 0.96", "H151": "O128 0.97"}, "bader_charges_e": {"O124": -1.47, "O128": -1.53, "H144": 0.63, "H151": 0.68}, "gap_eV": {"r²SCAN+rVV10": 4.97, "HSE06-D3(BJ)": 5.65}, "band_edges_from_the_vacuum_eV": {"r²SCAN+rVV10": {"highest_filled": -5.57, "lowest_empty": -0.6}, "HSE06-D3(BJ)": {"highest_filled": -6.32, "lowest_empty": -0.67}}, "dipole_e_Å": 0.85}, {"state": "the arriving gas", "is": "a molecule of SiC₄H₁₂O₂", "lengths_Å": {"Si155–O165": 1.65}, "bonded_neighbours_Å": {"Si155": "O165 1.65, O170 1.65, C160 1.85, C156 1.85", "O165": "C164 1.42, Si155 1.65"}, "bader_charges_e": {"Si155": 3.0, "O165": -1.39}, "homo_lumo_gap_eV": {"r²SCAN+rVV10": 6.46, "HSE06-D3(BJ)": 6.97}}, {"state": "the adsorbed complex", "is": "a minimum off the path, the lowest that was found with the gas whole, which may lie at another site", "energy_eV": -0.82, "lengths_Å": {"Si155–O165": 1.64, "O170–H144": 1.89, "O165–H135": 1.93}, "stiff_vibrations_per_cm": [3575, 3688], "bonded_neighbours_Å": {"H135": "O114 0.97", "H144": "O124 0.97", "Si155": "O165 1.64, O170 1.65, C160 1.85, C156 1.86", "O165": "C164 1.43, Si155 1.64", "O170": "C169 1.43, Si155 1.65"}, "bader_charges_e": {"H135": 0.66, "H144": 0.68, "Si155": 3.01, "O165": -1.38, "O170": -1.39, "sum over the atoms from the gas": 0.01}, "gap_eV": {"r²SCAN+rVV10": 4.72, "HSE06-D3(BJ)": 5.31}, "dipole_e_Å": 1.13}, {"state": "the path's start", "is": "a minimum", "energy_eV": 0.12, "lengths_Å": {"H144–O165": 1.8, "Si155–O128": 1.77, "O124–H144": 0.97, "Si155–O165": 1.8, "H151–O124": 2.25, "O128–H151": 0.99}, "other_bonds_since_the_reactants": "Al100–O128 parted"}, {"state": "the saddle", "is": "a saddle", "energy_eV": 0.52, "lengths_Å": {"H144–O165": 1.76, "Si155–O128": 1.73, "O124–H144": 0.98, "Si155–O165": 1.84, "H151–O124": 1.22, "O128–H151": 1.29}, "angles_deg": {"O124–H144–O165": 131, "Si155–O165–H144": 108, "O165–Si155–O128": 89, "H151–O128–Si155": 106}, "imaginary_wavenumber_per_cm": 943, "stiff_vibrations_per_cm": [1345, 1733, 3408], "bonded_neighbours_Å": {"O124": "H144 0.98, H151 1.22, Al110 1.88, Al103 2.13", "O128": "Si155 1.73, Al109 1.97, Al100 2.35", "H144": "O124 0.98", "H151": "O124 1.22", "Si155": "O128 1.73, O165 1.84, O170 1.84, C156 1.90, C160 1.91", "O165": "C164 1.41, Si155 1.84"}, "bader_charges_e": {"O124": -1.46, "O128": -1.56, "H144": 0.69, "H151": 0.64, "Si155": 3.02, "O165": -1.35}, "gap_eV": {"r²SCAN+rVV10": 5.01, "HSE06-D3(BJ)": 5.67}, "dipole_e_Å": 0.72, "other_bonds_since_the_reactants": "Al100–O128 parted"}, {"state": "the path's end", "is": "a minimum", "energy_eV": -0.84, "lengths_Å": {"H144–O165": 0.99, "Si155–O128": 1.62, "O124–H144": 3.29, "Si155–O165": 4.73, "H151–O124": 0.97, "O128–H151": 2.29}, "stiff_vibrations_per_cm": [1502, 3225, 3656], "bonded_neighbours_Å": {"O124": "H151 0.97, Al110 1.81, Al103 1.88", "O128": "Si155 1.62, Al109 1.85, Al100 2.11", "H144": "O165 0.99", "H151": "O124 0.97", "Si155": "O128 1.62, O170 1.68, C160 1.86, C156 1.88", "O165": "H144 0.99, C164 1.41"}, "bader_charges_e": {"O124": -1.51, "O128": -1.64, "H144": 0.66, "H151": 0.67, "Si155": 3.01, "O165": -1.24}, "gap_eV": {"r²SCAN+rVV10": 4.94, "HSE06-D3(BJ)": 5.56}, "dipole_e_Å": 0.92}, {"state": "the surface after the step", "is": "a minimum", "lengths_Å": {"Si155–O128": 1.62, "H151–O124": 0.97, "O128–H151": 2.27}, "stiff_vibrations_per_cm": [3678], "bonded_neighbours_Å": {"O124": "H151 0.97, Al110 1.80, Al103 1.88", "O128": "Si155 1.62, Al109 1.85, Al100 2.11", "H151": "O124 0.97", "Si155": "O128 1.62, O170 1.68, C160 1.86, C156 1.88"}, "bader_charges_e": {"O124": -1.51, "O128": -1.64, "H151": 0.67, "Si155": 3.01}, "gap_eV": {"r²SCAN+rVV10": 4.87, "HSE06-D3(BJ)": 5.52}, "band_edges_from_the_vacuum_eV": {"r²SCAN+rVV10": {"highest_filled": -5.4, "lowest_empty": -0.53}, "HSE06-D3(BJ)": {"highest_filled": -6.16, "lowest_empty": -0.64}}, "dipole_e_Å": 0.97}, {"state": "the leaving gas", "is": "a molecule of CH₄O", "lengths_Å": {"H144–O165": 0.96}, "stiff_vibrations_per_cm": [1354, 3796], "bonded_neighbours_Å": {"H144": "O165 0.96", "O165": "H144 0.96, C164 1.42"}, "bader_charges_e": {"H144": 0.6, "O165": -1.16}, "homo_lumo_gap_eV": {"r²SCAN+rVV10": 6.38, "HSE06-D3(BJ)": 7.05}}]}, "structures": {"about": "Positions in Å of the reacting groups and the atoms that hold them, with the vacuum along +z. The slab is periodic in its plane, so two bonded atoms may be printed a cell apart. The minima and saddles are r²SCAN+rVV10's.", "the path's start": "Al100 1.70 5.22 11.27; Al103 5.40 8.30 11.40; Al109 3.61 3.07 11.71; Al110 2.71 7.79 11.74; O124 4.24 7.37 12.54; O128 3.41 4.57 13.01; H144 4.48 6.98 13.40; H151 4.18 5.13 12.73; Si155 3.33 4.60 14.78; C156 4.36 3.31 15.72; H157 5.43 3.46 15.59; H158 4.16 3.36 16.80; H159 4.10 2.29 15.40; C160 2.22 5.92 15.60; H161 1.16 5.78 15.40; H162 2.51 6.93 15.32; H163 2.33 5.87 16.69; C164 5.27 6.33 15.85; O165 4.71 5.76 14.69; H166 6.17 6.89 15.56; H167 5.56 5.57 16.59; H168 4.58 7.03 16.33; C169 1.24 2.98 15.76; O170 1.94 3.46 14.62; H171 0.45 2.30 15.42; H172 0.78 3.79 16.33; H173 1.91 2.43 16.43", "the saddle": "Al100 1.70 5.21 11.31; Al103 5.43 8.27 11.32; Al109 3.61 3.18 11.75; Al110 2.66 7.79 11.70; O124 4.16 7.07 12.54; O128 3.35 4.74 12.91; H144 4.44 7.11 13.49; H151 3.88 5.88 12.60; Si155 3.32 4.68 14.64; C156 4.36 3.35 15.52; H157 5.43 3.47 15.37; H158 4.20 3.41 16.61; H159 4.06 2.34 15.23; C160 2.25 5.99 15.52; H161 1.17 5.88 15.33; H162 2.55 7.01 15.28; H163 2.37 5.89 16.60; C164 5.37 6.24 15.86; O165 4.75 5.84 14.67; H166 6.21 6.90 15.61; H167 5.76 5.39 16.43; H168 4.68 6.80 16.51; C169 1.25 3.07 15.77; O170 1.89 3.52 14.60; H171 0.45 2.38 15.49; H172 0.81 3.90 16.34; H173 1.95 2.54 16.43", "the path's end": "Al100 1.75 5.18 11.39; Al103 5.39 8.31 11.37; Al109 3.59 3.13 11.74; Al110 2.71 7.77 11.73; O124 4.26 7.38 12.56; O128 3.19 4.58 12.82; H144 7.13 7.18 14.15; H151 4.51 6.44 12.62; Si155 3.25 4.71 14.44; C156 4.04 3.28 15.35; H157 5.13 3.39 15.38; H158 3.72 3.34 16.40; H159 3.82 2.27 15.00; C160 4.02 6.22 15.20; H161 3.52 7.15 14.91; H162 5.07 6.32 14.94; H163 3.95 6.10 16.29; C164 7.53 7.62 16.02; O165 7.51 6.71 14.94; H166 8.11 8.53 15.78; H167 8.00 7.13 16.87; H168 6.51 7.93 16.32; C169 1.16 5.00 16.20; O170 1.63 4.78 14.89; H171 0.06 5.01 16.18; H172 1.50 5.97 16.59; H173 1.48 4.21 16.88"}, "notes_on_the_results": {"doubts": ["The path's start lies 0.94 eV above the adsorbed complex. No path up to it was converged, so a higher saddle may lie there. Or a much easier way may start from that complex."]}, "run_times": ["search for the step's paths with the learned potential PET-MAD and D3(BJ) (173 atoms): 13,501 s on 16 vCPUs (AMD EPYC).", "first guesses at the step's saddles with the learned potential PET-MAD and D3(BJ) (173 atoms): 498 s on 16 vCPUs (Intel Xeon).", "searches for saddles and their ends with a learned potential, and not DFT, 3 runs (173 atoms): 75 to 668 s each on one shared H100.", "turning groups about their bonds, with no energies: 4 s on 4 vCPUs (AMD EPYC).", "relaxations with a learned potential, and not DFT, 2 runs (167 to 173 atoms): 34 to 68 s each on one shared H100.", "checks of the proposed structures with the learned potential PET-MAD and D3(BJ), 2 runs (173 atoms): 63 to 445 s each on 8 vCPUs (AMD EPYC).", "r²SCAN+rVV10 relaxation in VASP, with the learned potential PET-MAD choosing the steps, 10 runs (154 to 173 atoms): 308 to 885 s each on 32 vCPUs (AMD EPYC, Intel Xeon).", "r²SCAN+rVV10 single point in VASP, after a rough start in RPBE, 13 runs (154 to 173 atoms): 288 to 576 s each on 32 vCPUs (AMD EPYC, Intel Xeon).", "r²SCAN+rVV10 relaxation of a molecule in VASP, with the learned potential PET-MAD choosing the steps, 3 runs (6 to 19 atoms): 65 to 733 s each on 8 vCPUs (AMD EPYC, Intel Xeon).", "r²SCAN+rVV10 single point of a molecule in VASP, after a rough start in RPBE, 3 runs (6 to 19 atoms): 89 to 213 s each on 8 vCPUs (AMD EPYC, Intel Xeon).", "r²SCAN+rVV10 search for saddles and their ends in VASP, with the learned potential PET-MAD choosing the steps (173 atoms): 13,969 s on 32 vCPUs (AMD EPYC).", "search for the lowest product with the learned potential PET-MAD and D3(BJ) (173 atoms): 634 s on 16 vCPUs (AMD EPYC).", "rev-vdW-DF2 single point in VASP, after a rough start in RPBE, 6 runs (154 to 173 atoms): 289 to 347 s each on 16 vCPUs (AMD EPYC).", "RPBE single point in VASP, after a rough start in RPBE, 6 runs (154 to 173 atoms): 185 to 360 s each on 16 vCPUs (AMD EPYC).", "HSE06-D3(BJ) single point in VASP, after a rough start in RPBE, 6 runs (154 to 173 atoms): 781 to 1,499 s each on 32 vCPUs (AMD EPYC).", "rev-vdW-DF2 single point of a molecule in VASP, after a rough start in RPBE, 2 runs (6 to 19 atoms): 40 to 110 s each on 8 vCPUs (AMD EPYC).", "RPBE single point of a molecule in VASP, after a rough start in RPBE, 2 runs (6 to 19 atoms): 25 to 50 s each on 8 vCPUs (AMD EPYC).", "HSE06-D3(BJ) single point of a molecule in VASP, after a rough start in RPBE, 2 runs (6 to 19 atoms): 25 to 178 s each on 8 vCPUs (AMD EPYC, Intel Xeon).", "r²SCAN+rVV10 force constants by finite differences in VASP, 5 runs (154 to 173 atoms): 7,757 to 10,875 s each on 32 vCPUs (AMD EPYC, Intel Xeon).", "r²SCAN+rVV10 force constants by finite differences in VASP, 2 runs (6 to 19 atoms): 610 to 3,105 s each on 8 vCPUs (AMD EPYC)."]}